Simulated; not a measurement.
{"formula": "Ba2NbF8", "space_group": "Cm", "property": "orbital make-up of the electronic states", "method": {"name": "r²SCAN, with Löwdin's projections of the states", "program": "our DFT code", "known_error": "In our tests on 61 crystals, our DFT code and VASP agreed within 0.05 eV on a centre and 1 point on a share nine times in ten, but another choice of orbitals often changes a share by 10 to 60% of itself, and typically moves a centre by 0.1 eV, or by 0.3 for an early metal's d and 0.7 for a metal's p."}, "notes": ["Our DFT code projects the states on free atoms' orbitals, made orthogonal by Löwdin's method, and our own script averages over energy, so counts and shares are approximate.", "A shell's centre is the mean energy of the middle 80% of its filled states, over all its element's atoms, and its marks are the means around their 10% and 90% points. Its count includes its share of the bonds, so a formally empty shell has one too.", "What a shell has below the lowest energy that is counted, as in the 2s bands of N, O and F, is left out, so its count can be short.", "Energies are from the valence-band top, and states are counted down to −12 eV, or −17 for Ba 5p. A shell may have gaps between its marks, so its centre is a mean and needn't be a level. Weight in a distant band can pull a mark far out, and the centre too.", "The shares of the highest filled and the lowest empty state are means over any states that are degenerate with them. Those within 0.3 eV can differ, since a flatter band nearby can outweigh that state.", "The rest of the states lies in shells that aren't named, such as most elements' outer s, or in no orbital, as between the atoms. Most metals' empty p shells aren't projected on, so their neighbours' counts and shares take in part of that weight.", "The empty d shell of Ba is projected on for the shares, and not for the counts.", "The d shell of Ba is wide enough to take in part of the neighbours' states, so its weight in the filled states can be too high.", "These states are calculated without spin–orbit coupling, which would split Ba 5p.", "The remaining notes are on the crystal's structure and ground state.", "r²SCAN can choose the wrong magnetic order, or give one to a crystal that really has none."], "caution": "The crystal's structure or ground state is in some doubt; see the notes after the results.", "structure": {"cell": {"a": 6.383, "b": 15.498, "c": 4.175, "beta": 124.74}, "sites": [["Ba", "4b", 0, 0.165, 0], ["Nb", "2a", 0.4882, 0, 0.0514], ["F", "2a", 0.1749, 0, 0.0623], ["F", "2a", 0.6073, 0, 0.6645], ["F", "4b", 0.2689, 0.4139, 0.3122], ["F", "4b", 0.2888, 0.1034, 0.7391], ["F", "4b", 0.5002, 0.2312, 0.4941]], "relaxed_in": "r²SCAN", "starting_structure": "a calculated one from the Alexandria database"}, "values": {"filled_shells": {"Ba 5p": {"electrons_per_atom": 5.9, "centre_eV": -12.69, "lower_mark_eV": -12.9, "upper_mark_eV": -11.4}, "Nb 4d": {"electrons_per_atom": 2.5, "centre_eV": -5.52, "lower_mark_eV": -8.2, "upper_mark_eV": 0.0}, "F 2p": {"electrons_per_atom": 5.6, "centre_eV": -5.87, "lower_mark_eV": -7.7, "upper_mark_eV": -4.6}}, "shares_within_0.3_eV_of_the_valence_band_top_percent": {"Nb 4d": 77, "F 2p": 18, "Ba 5d": 1, "the rest": 4}, "shares_within_0.3_eV_of_the_conduction_band_bottom_percent": {"Nb 4d": 78, "F 2p": 16, "Ba 5d": 1, "the rest": 4}, "shares_of_the_highest_filled_state_percent": {"Nb 4d": 77, "F 2p": 19, "Ba 5d": 1, "the rest": 4}, "shares_of_the_lowest_empty_state_percent": {"Nb 4d": 78, "F 2p": 16, "Ba 5d": 2, "the rest": 5}}, "ground_state": {"method": "r²SCAN", "program": "our DFT code", "energy_above_hull_meV_per_atom": 55, "magnetic_order": "antiferromagnetic"}, "notes_on_the_results": {"notes": ["The highest energy at which Ba 5p holds most of the states is −12.45 eV, and the next band begins 4.10 eV above that.", "The remaining notes are on the crystal's structure and ground state.", "Without a U, the gap in r²SCAN of a compound with moments on an open d shell can be several times too narrow."]}, "run_times": {"this_property": ["Our DFT code, r²SCAN single point with density of states, 2 runs (22 atoms, 96 k-points, 539-point k-mesh for the density of states, spin-polarised): 4.2 to 4.3 min each on 16 vCPUs (AMD EPYC).", "Of these, the runs added for the analysis of the shells (methods run: r²SCAN) used 67 vCPU-minutes.", "Of these, the runs added for the analysis of the band edges (methods run: r²SCAN) used 68 vCPU-minutes.", "A calculation may also rest on runs that weren't added for it."]}}